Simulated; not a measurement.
{"formula": "SrNiZn", "space_group": "P-6m2", "property": "relaxed structure and formation energy", "method": {"name": "r²SCAN", "program": "dft", "known_error": "On alloys and other crystals with few anions or none in our tests, it missed measured formation enthalpies by 0.05 eV per atom and volumes by 1.5% on average. Its competing phases and elements may have used any of our builds. Put on one zero, their energies agreed within 0.13 meV per atom in nine of ten, but about one magnetic run in fifty ended in another state."}, "notes": ["A learned potential took the relaxation's first steps, and DFT finished it. No distortion of lower symmetry was looked for, except any that an order of spins or orbitals brings, so the crystal may be unstable against one.", "The hull is built from a list of measured and predicted phases of these elements, in the same method. Most of those were relaxed by a learned potential and then loosely by DFT, which in a few left the potential's cell as it was.", "In our tests the cohesive energies of 22 transition metals missed by 0.4 eV per atom on average, and a compound carries its elements' errors in proportion.", "The states at the Fermi level are averaged over about 0.1 eV.", "The formation energy is relative to fcc Sr (ferromagnetic in r²SCAN, unlike the real metal; the moments lower that metal by about 8 meV per Sr atom), ferromagnetic fcc Ni and hcp Zn.", "Our list of phases has no other structure of this formula, so none was compared."], "structure": {"cell": {"a": 4.177, "c": 4.416}, "sites": [["Sr", "1a", 0, 0, 0], ["Ni", "1d", "1/3", "2/3", 0.5], ["Zn", "1f", "2/3", "1/3", 0.5]], "relaxed_in": "r²SCAN", "before_relaxation": {"source": "a calculated one from the Alexandria database", "space_group": "P-6m2", "cell": {"a": 4.251, "c": 4.359}, "sites": [["Sr", "1a", 0, 0, 0], ["Ni", "1d", "1/3", "2/3", 0.5], ["Zn", "1f", "2/3", "1/3", 0.5]]}}, "values": {"formation_energy_eV_per_atom": -0.117, "energy_above_hull_meV_per_atom": 76, "cohesive_energy_eV_per_atom": 2.76, "band_gap_eV": 0.0, "states_at_fermi_level_per_eV_per_atom": 0.48, "unenhanced_sommerfeld_coefficient_mJ_per_K2_per_mol_of_atoms": 1.13, "density_g_per_cm3": 5.27, "volume_Å3_per_atom": 22.24, "magnetic_order": "none", "dimensions_of_bonding": 3, "is_polar": false, "nearest_neighbours_Å": {"Ni–Zn": 2.41, "Sr–Ni": 3.27}, "neighbours": {"Sr": "6 Ni at 3.27 Å and 6 Zn at 3.27 Å", "Ni": "3 Zn at 2.41 Å and 6 Sr at 3.27 Å", "Zn": "3 Ni at 2.41 Å and 6 Sr at 3.27 Å"}, "lowest_mixture_of_other_formulas": [{"formula": "Sr2NiZn", "space_group": "R3m", "share_of_atoms": 0.444, "formation_energy_eV_per_atom": -0.148, "structure_is_from": "Alexandria"}, {"formula": "SrNi2Zn3", "space_group": "Cmcm", "share_of_atoms": 0.333, "formation_energy_eV_per_atom": -0.267, "structure_is_from": "OQMD"}, {"formula": "SrNi2Zn", "space_group": "R-3m", "share_of_atoms": 0.222, "formation_energy_eV_per_atom": -0.17, "structure_is_from": "OQMD"}], "energy_above_that_mixture_meV_per_atom": 76}, "notes_on_the_results": {"notes": ["No lower state came from starting with parallel or opposed spins."]}, "run_times": {"relaxation_and_ground_state": ["The learned potential PET-OMat, first guess at the structure, which DFT may not use (3 atoms): 7 s on 4 vCPUs (AMD EPYC).", "r²SCAN single point, 10 runs: from 6 s (3 atoms, 800 k-points, light settings) to 21 s (6 atoms, 400 k-points, spin-polarised, light settings) on 4 vCPUs (Intel Xeon), summing to 1.8 min.", "r²SCAN relaxation (3 atoms, 9×9×9 k-mesh, 5 steps): 11 s on 4 vCPUs (Intel Xeon).", "r²SCAN relaxation (3 atoms, 3,840 k-points, 5 steps): 14 s on 16 vCPUs (Intel Xeon).", "r²SCAN single point with band energies (3 atoms, 900 k-points, bands at 258 k-points): 15 s on 4 vCPUs (Intel Xeon).", "Together these used 13 vCPU-minutes."]}}